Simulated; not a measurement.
{"series": "Core levels after adsorption of acetone on hydroxylated amorphous oxides", "what_changes": "the oxide", "about": "These values are gathered from the members' own records, and the series may have further members that aren't given here. A pair of members is compared in the methods that have both. The methods disagree on it if two put it in opposite orders, each by more than any stated margin, and it's otherwise too close to tell if one is within that margin. Signs are counted likewise. A percentage is null where the mean size is within the margin. Agreement between methods doesn't show that they're right.", "quantities": [{"quantity": "O 1s binding energy from the clean face's vacuum level, in eV", "methods_and_checks": ["Plane-wave PAW DFT in VASP 6.6.1, as the difference of total energies with and without a core hole, corrected on a surface for the hole's periodic images. Each functional takes the same structure, which r²SCAN+rVV10 in our DFT code relaxed, mostly from a learned potential's proposal. Each element's binding energies are tied to one measured line, so the functionals' agreement on their size shows little, and it's their changes between members that test them. The runs have a frozen core, and on our test molecules r²SCAN's 2p shifts of Al, Si, P and S were on average 6 to 7% larger than all-electron PySCF's, by up to 0.6 eV, and some metals' were off by as large a share or more. A small shift whose initial- and final-state parts nearly cancel can be off by a larger one. A member with unlike atoms of an element gives the sort that its note names. Unless the quantity names an element, that atom can be of another element from one member to the next, as the one that binds comes first. Outside metals each face has its own zero, its vacuum level, so a change of binding energy between faces includes that of their potentials, and spectra wouldn't show it as it stands. Members can differ in their site and coverage, and their own records have the known errors."], "members": [{"member": "amorphous Al₂O₃ with 7.2 OH per nm²", "note": "1s of O in acetone, bonded to C, and to Al of the surface; its own record has a doubt. Its energy was slow to settle, probably as electrons drifted into a level that the hole pulls down, so every functional's value may include some or all of that transfer. Its values, but for PBEsol's, are from a second start, which stops sooner, with less transfer of electrons, and where a transfer is real the first may be the better.", "HSE06": 538.7, "PBEsol": 538.52}, {"member": "amorphous SiO₂ with 4.1 OH per nm²", "note": "1s of O in acetone (which has no bond to the surface), bonded to C; its sort is unchecked against measurements", "r²SCAN": 538.54, "HSE06": 538.53, "PBEsol": 538.6}, {"member": "amorphous HfO₂ with 6.7 OH per nm²", "note": "1s of O in acetone, bonded to C, and to 2 Hf of the surface; its sort is unchecked against measurements", "r²SCAN": 535.8, "HSE06": 535.8, "PBEsol": 535.89}]}, {"quantity": "shift from free acetone's O bonded to C, in eV", "methods_and_checks": ["Plane-wave PAW DFT in VASP 6.6.1, as the difference of total energies with and without a core hole, corrected on a surface for the hole's periodic images. Each functional takes the same structure, which r²SCAN+rVV10 in our DFT code relaxed, mostly from a learned potential's proposal. Each element's binding energies are tied to one measured line, so the functionals' agreement on their size shows little, and it's their changes between members that test them. The runs have a frozen core, and on our test molecules r²SCAN's 2p shifts of Al, Si, P and S were on average 6 to 7% larger than all-electron PySCF's, by up to 0.6 eV, and some metals' were off by as large a share or more. A small shift whose initial- and final-state parts nearly cancel can be off by a larger one. A member with unlike atoms of an element gives the sort that its note names. Unless the quantity names an element, that atom can be of another element from one member to the next, as the one that binds comes first. Outside metals each face has its own zero, its vacuum level, so a change of binding energy between faces includes that of their potentials, and spectra wouldn't show it as it stands. Members can differ in their site and coverage, and their own records have the known errors."], "members": [{"member": "amorphous Al₂O₃ with 7.2 OH per nm²", "note": "1s of O in acetone, bonded to C, and to Al of the surface; counted from free acetone's O bonded to C; its own record has a doubt. Its energy was slow to settle, probably as electrons drifted into a level that the hole pulls down, so every functional's value may include some or all of that transfer. Its values, but for PBEsol's, are from a second start, which stops sooner, with less transfer of electrons, and where a transfer is real the first may be the better.", "HSE06": 0.9, "PBEsol": 0.64}, {"member": "amorphous SiO₂ with 4.1 OH per nm²", "note": "1s of O in acetone (which has no bond to the surface), bonded to C; counted from free acetone's O bonded to C; its sort is unchecked against measurements", "r²SCAN": 0.76, "HSE06": 0.74, "PBEsol": 0.72}, {"member": "amorphous HfO₂ with 6.7 OH per nm²", "note": "1s of O in acetone, bonded to C, and to 2 Hf of the surface; counted from free acetone's O bonded to C; its sort is unchecked against measurements", "r²SCAN": -1.98, "HSE06": -1.99, "PBEsol": -1.99}]}, {"quantity": "shift from free acetone's C bonded to 3 H and C, in eV", "methods_and_checks": ["Plane-wave PAW DFT in VASP 6.6.1, as the difference of total energies with and without a core hole, corrected on a surface for the hole's periodic images. Each functional takes the same structure, which r²SCAN+rVV10 in our DFT code relaxed, mostly from a learned potential's proposal. Each element's binding energies are tied to one measured line, so the functionals' agreement on their size shows little, and it's their changes between members that test them. The runs have a frozen core, and on our test molecules r²SCAN's 2p shifts of Al, Si, P and S were on average 6 to 7% larger than all-electron PySCF's, by up to 0.6 eV, and some metals' were off by as large a share or more. A small shift whose initial- and final-state parts nearly cancel can be off by a larger one. A member with unlike atoms of an element gives the sort that its note names. Unless the quantity names an element, that atom can be of another element from one member to the next, as the one that binds comes first. Outside metals each face has its own zero, its vacuum level, so a change of binding energy between faces includes that of their potentials, and spectra wouldn't show it as it stands. Members can differ in their site and coverage, and their own records have the known errors."], "members": [{"member": "amorphous Al₂O₃ with 7.2 OH per nm²", "note": "1s of C in acetone, bonded to 3 H and C; the mean of 1 at -0.40 and 1 at 0.46 in r²SCAN; counted from free acetone's C bonded to 3 H and C", "r²SCAN": 0.03, "HSE06": 0.08, "PBEsol": -0.09}, {"member": "amorphous SiO₂ with 4.1 OH per nm²", "note": "1s of C in acetone (which has no bond to the surface), bonded to 3 H and C; counted from free acetone's C bonded to 3 H and C; its sort is unchecked against measurements", "r²SCAN": -0.08, "HSE06": -0.1, "PBEsol": -0.14}, {"member": "amorphous HfO₂ with 6.7 OH per nm²", "note": "1s of C in acetone, bonded to 3 H and C; counted from free acetone's C bonded to 3 H and C; its sort is unchecked against measurements", "r²SCAN": -1.9, "HSE06": -1.89, "PBEsol": -1.93}], "agreement": {"margin": 0.1, "all methods": {"on_each_member's_sign": {"agree": 1, "disagree": 0, "too_close_to_tell": 2}, "on_each_pair's_order": {"agree": 2, "disagree": 0, "too_close_to_tell": 1}}, "HSE06 against r²SCAN": {"on_each_member's_sign": {"agree": 1, "disagree": 0, "too_close_to_tell": 2}, "on_each_pair's_order": {"agree": 3, "disagree": 0}, "mean_difference": 0.0133, "mean_absolute_difference_as_percent_of_the_mean_size": 4.0, "mean_absolute_difference_in_changes_between_members_as_percent_of_their_mean_size": 3.6}, "PBEsol against r²SCAN": {"on_each_member's_sign": {"agree": 1, "disagree": 0, "too_close_to_tell": 2}, "on_each_pair's_order": {"agree": 2, "disagree": 0, "too_close_to_tell": 1}, "mean_difference": -0.07, "mean_absolute_difference_as_percent_of_the_mean_size": 10.4, "mean_absolute_difference_in_changes_between_members_as_percent_of_their_mean_size": 4.7}}}, {"quantity": "shift from the substrate's own line, of a surface atom that the species has changed, in eV", "methods_and_checks": ["Plane-wave PAW DFT in VASP 6.6.1, as the difference of total energies with and without a core hole, corrected on a surface for the hole's periodic images. Each functional takes the same structure, which r²SCAN+rVV10 in our DFT code relaxed, mostly from a learned potential's proposal. Each element's binding energies are tied to one measured line, so the functionals' agreement on their size shows little, and it's their changes between members that test them. The runs have a frozen core, and on our test molecules r²SCAN's 2p shifts of Al, Si, P and S were on average 6 to 7% larger than all-electron PySCF's, by up to 0.6 eV, and some metals' were off by as large a share or more. A small shift whose initial- and final-state parts nearly cancel can be off by a larger one. A member with unlike atoms of an element gives the sort that its note names. Unless the quantity names an element, that atom can be of another element from one member to the next, as the one that binds comes first. Outside metals each face has its own zero, its vacuum level, so a change of binding energy between faces includes that of their potentials, and spectra wouldn't show it as it stands. Members can differ in their site and coverage, and their own records have the known errors."], "members": [{"member": "amorphous Al₂O₃ with 7.2 OH per nm²", "note": "2p3/2 of surface Al bonded to 5 O, and to O of the species", "r²SCAN": 0.69, "HSE06": 0.71, "PBEsol": 0.65}, {"member": "amorphous HfO₂ with 6.7 OH per nm²", "note": "4f7/2 of surface Hf bonded to 6 O, and to O of the species; its sort is unchecked against measurements", "r²SCAN": 0.39, "HSE06": 0.43, "PBEsol": 0.35}], "agreement": {"margin": 0.1, "all methods": {"on_each_member's_sign": {"agree": 2, "disagree": 0}, "on_each_pair's_order": {"agree": 1, "disagree": 0}}, "HSE06 against r²SCAN": {"on_each_member's_sign": {"agree": 2, "disagree": 0}, "on_each_pair's_order": {"agree": 1, "disagree": 0}, "mean_difference": 0.03, "mean_absolute_difference_as_percent_of_the_mean_size": 5.6, "mean_absolute_difference_in_changes_between_members_as_percent_of_their_mean_size": 6.7}, "PBEsol against r²SCAN": {"on_each_member's_sign": {"agree": 2, "disagree": 0}, "on_each_pair's_order": {"agree": 1, "disagree": 0}, "mean_difference": -0.04, "mean_absolute_difference_as_percent_of_the_mean_size": 7.4, "mean_absolute_difference_in_changes_between_members_as_percent_of_their_mean_size": 0.0}}}, {"quantity": "C 1s binding energy from the clean face's vacuum level, in eV", "methods_and_checks": ["Plane-wave PAW DFT in VASP 6.6.1, as the difference of total energies with and without a core hole, corrected on a surface for the hole's periodic images. Each functional takes the same structure, which r²SCAN+rVV10 in our DFT code relaxed, mostly from a learned potential's proposal. Each element's binding energies are tied to one measured line, so the functionals' agreement on their size shows little, and it's their changes between members that test them. The runs have a frozen core, and on our test molecules r²SCAN's 2p shifts of Al, Si, P and S were on average 6 to 7% larger than all-electron PySCF's, by up to 0.6 eV, and some metals' were off by as large a share or more. A small shift whose initial- and final-state parts nearly cancel can be off by a larger one. A member with unlike atoms of an element gives the sort that its note names. Unless the quantity names an element, that atom can be of another element from one member to the next, as the one that binds comes first. Outside metals each face has its own zero, its vacuum level, so a change of binding energy between faces includes that of their potentials, and spectra wouldn't show it as it stands. Members can differ in their site and coverage, and their own records have the known errors."], "members": [{"member": "amorphous SiO₂ with 4.1 OH per nm²", "note": "1s of C in acetone (which has no bond to the surface), bonded to O and 2 C; its own record has a doubt; its sort is unchecked against measurements. Its energy was slow to settle, probably as electrons drifted into a level that the hole pulls down, so every functional's value may include some or all of that transfer.", "HSE06": 294.43, "PBEsol": 294.15}, {"member": "amorphous HfO₂ with 6.7 OH per nm²", "note": "1s of C in acetone, bonded to O and 2 C, and to O of the surface; its sort is unchecked against measurements", "r²SCAN": 292.54, "HSE06": 292.67, "PBEsol": 292.52}]}, {"quantity": "shift from free acetone's C bonded to O and 2 C, in eV", "methods_and_checks": ["Plane-wave PAW DFT in VASP 6.6.1, as the difference of total energies with and without a core hole, corrected on a surface for the hole's periodic images. Each functional takes the same structure, which r²SCAN+rVV10 in our DFT code relaxed, mostly from a learned potential's proposal. Each element's binding energies are tied to one measured line, so the functionals' agreement on their size shows little, and it's their changes between members that test them. The runs have a frozen core, and on our test molecules r²SCAN's 2p shifts of Al, Si, P and S were on average 6 to 7% larger than all-electron PySCF's, by up to 0.6 eV, and some metals' were off by as large a share or more. A small shift whose initial- and final-state parts nearly cancel can be off by a larger one. A member with unlike atoms of an element gives the sort that its note names. Unless the quantity names an element, that atom can be of another element from one member to the next, as the one that binds comes first. Outside metals each face has its own zero, its vacuum level, so a change of binding energy between faces includes that of their potentials, and spectra wouldn't show it as it stands. Members can differ in their site and coverage, and their own records have the known errors."], "members": [{"member": "amorphous SiO₂ with 4.1 OH per nm²", "note": "1s of C in acetone (which has no bond to the surface), bonded to O and 2 C; counted from free acetone's C bonded to O and 2 C; its own record has a doubt; its sort is unchecked against measurements. Its energy was slow to settle, probably as electrons drifted into a level that the hole pulls down, so every functional's value may include some or all of that transfer.", "HSE06": 0.59, "PBEsol": 0.45}, {"member": "amorphous HfO₂ with 6.7 OH per nm²", "note": "1s of C in acetone, bonded to O and 2 C, and to O of the surface; counted from free acetone's C bonded to O and 2 C; its sort is unchecked against measurements", "r²SCAN": -1.16, "HSE06": -1.16, "PBEsol": -1.18}]}]}